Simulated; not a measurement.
{"material": "amorphous C₅₉H₃₂Si₉ at 2.151 g/cm³", "family": "covalent amorphous films", "design": {"base": "C", "second": "H", "second_percent": 32, "third": "Si", "third_percent": 9, "fourth": null, "fourth_percent": 0, "packing": 84}, "nominal_atomic_percent": {"C": 59.0, "H": 32.0, "Si": 9.0}, "method": "One cell of this glass, which learned potentials quenched from the melt and DFT then relaxed. One cell's values scatter about the glass's. Springs hindered gas molecules from forming while it was hot, and where there is Si they also hinder any O from bonding to C or H. The density is an input. So fast a quench leaves far more dangling bonds than a real film has, and the composition may really crystallise or unmix. VASP then calculated the cells in r²SCAN+rVV10 at one k-point, without spin. A cell counts as relaxed if no force is over 0.15 eV/Å. A learned potential proposes how the ions follow a strain or a field, and directions in which it slides are pinned. That can leave one cell's modulus a fifth too high. The moduli are Voigt's averages, an upper bound. Neighbours are counted within 0.4 Å of the sum of their covalent radii but not across four-membered rings, and their means are over the atoms other than hydrogen. The mean bond length averages each kind of bond's median, and leaves out bonds to hydrogen. The formation energy is from the elements' crystals and molecules, whose runs had their own cutoff and k-meshes, with no correction. The electrons' responses are plain r²SCAN's. The spectrum is of independent electrons on a finer mesh, with the empty bands raised by HSE06's shift. The index is at 633 nm, from ε∞ in a finite field, with that spectrum's dispersion. A defect's absorption can pull a cell's index below √ε∞.", "check_against_measurements": {"summary": "Against measurements on deposited films, at their measured densities, this method's mean error, and its root-mean-square error in a change, were: Young's modulus 15% high and 31% (9 cases, and 4 with no value); index 31% high and 76% (10 cases, and 7 with no value); dielectric constant κ 4% low and 23% (13 cases, and 1 with no value). Over amorphous materials of all sorts, they were 1% high and 2% for 50 bond lengths, and 1% high and 13% for 53 coordination numbers. The index did no better than predicting no change. No formation energy or thermal conductivity was compared.", "properties": {"Young's modulus": {"bar": "missed, with an error in a change of 31%, against a bar of 22% and 143% for predicting no change", "least_change_taken_as_resolved": "37%"}, "dielectric constant κ": {"bar": "missed, with an error in a change of 23%, against a bar of 15% and 40% for predicting no change", "least_change_taken_as_resolved": "27%"}, "mean bond length": {"bar": "missed, with an error in a change of 2.7% among films, against a bar of 2% and 22% for predicting no change", "least_change_taken_as_resolved": "4%"}, "mean coordination number": {"bar": "missed, with an error in a change of 13% (15% among films), against a bar of 10% and 69% for predicting no change", "least_change_taken_as_resolved": "17%"}}, "failed": {"refractive index": "an error in a change of 76%, against a bar of 3.5% and 18% for predicting no change"}}, "atoms_in_the_cell": {"C": 77, "H": 42, "Si": 12}, "density_g_per_cm3": 2.151, "youngs_modulus_gpa": 165.045, "mean_coordination": 3.449, "mean_bond_length_angstrom": 1.611, "formation_energy_ev_per_atom": 0.281, "pressure_gpa": 7.182, "bulk_modulus_gpa": 124.253, "shear_modulus_gpa": 64.541, "failures": [], "structure_from_the_learned_potential": {"cubic_cell_side_angstrom": 10.023, "positions_angstrom": {"C": [[9.742, 7.914, 0.135], [8.485, 4.134, 3.022], [1.667, 4.76, 5.758], [9.166, 0.918, 8.497], [9.254, 5.972, 1.481], [2.148, 9.646, 2.839], [6.742, 2.764, 4.437], [2.967, 4.335, 2.239], [1.301, 7.126, 1.795], [5.819, 8.723, 0.389], [4.155, 2.234, 7.293], [8.998, 5.602, 7.372], [0.474, 6.046, 2.1], [3.422, 1.817, 2.446], [0.725, 5.064, 3.213], [1.784, 8.648, 7.894], [7.009, 5.086, 1.609], [6.675, 7.938, 9.486], [9.226, 0.652, 7.134], [3.843, 1.086, 9.887], [7.1, 3.482, 5.743], [8.328, 5.089, 2.005], [6.329, 4.041, 2.255], [9.745, 9.397, 6.562], [6.508, 6.164, 0.932], [9.812, 3.862, 3.344], [1.21, 9.045, 6.604], [0.752, 1.536, 3.963], [7.944, 2.664, 6.656], [6.517, 9.962, 0.653], [7.251, 8.664, 8.358], [1.318, 1.745, 5.243], [6.371, 1.196, 0.198], [6.272, 9.406, 3.602], [3.955, 3.242, 2.492], [8.807, 5.406, 6.057], [7.417, 6.996, 0.284], [6.334, 7.921, 5.406], [8.218, 7.84, 3.607], [2.53, 7.432, 7.864], [2.125, 9.552, 9.024], [4.916, 8.034, 1.087], [8.541, 1.476, 6.248], [0.788, 0.141, 3.37], [2.657, 4.492, 4.698], [5.486, 3.827, 8.667], [4.271, 4.694, 8.961], [0.959, 8.037, 0.731], [5.1, 9.769, 4.422], [0.564, 2.806, 0.656], [3.324, 0.945, 1.184], [8.512, 1.711, 1.482], [7.697, 2.039, 0.259], [6.946, 8.367, 4.104], [5.089, 3.636, 1.637], [4.79, 5.634, 4.666], [4.925, 8.537, 5.322], [5.075, 6.566, 1.205], [9.745, 2.178, 1.73], [2.402, 9.939, 1.394], [3.116, 4.397, 8.085], [3.059, 3.211, 7.394], [4.093, 4.363, 4.978], [1.85, 9.169, 0.356], [3.832, 7.535, 8.261], [8.398, 1.983, 8.939], [5.137, 1.583, 9.564], [8.034, 2.942, 8.015], [3.072, 0.545, 8.784], [0.153, 2.463, 3.142], [5.274, 2.359, 8.327], [8.802, 6.954, 0.56], [7.164, 3.491, 3.217], [2.18, 4.676, 3.358], [3.569, 0.818, 7.364], [7.453, 4.998, 5.582], [0.225, 5.735, 8.136]], "H": [[8.987, 7.892, 4.38], [4.553, 8.785, 6.309], [6.206, 3.965, 9.461], [1.339, 3.442, 1.079], [9.461, 8.608, 9.39], [9.982, 3.406, 10.003], [8.114, 6.793, 3.346], [8.541, 1.187, 5.211], [0.182, 5.026, 8.97], [7.959, 1.328, 2.325], [5.406, 0.583, 5.084], [6.907, 8.45, 6.162], [8.58, 8.37, 2.73], [6.465, 9.187, 7.812], [2.356, 1.992, 2.638], [1.067, 2.059, 0.04], [5.377, 5.59, 3.731], [9.652, 0.289, 9.225], [5.974, 7.16, 8.943], [7.937, 9.425, 8.679], [0.075, 0.075, 2.552], [4.977, 6.42, 2.292], [4.203, 8.5, 8.572], [4.419, 0.138, 7.219], [7.521, 9.719, 1.0], [7.412, 5.175, 4.505], [6.183, 2.005, 7.849], [6.562, 9.975, 2.738], [0.216, 6.696, 8.647], [9.4, 9.372, 5.533], [5.297, 2.858, 0.892], [0.44, 9.473, 4.135], [7.76, 7.96, 7.709], [4.238, 3.448, 3.564], [4.316, 8.531, 1.829], [5.969, 4.244, 7.773], [8.105, 5.634, 8.002], [7.65, 3.86, 8.397], [0.425, 3.033, 7.483], [9.255, 8.556, 7.047], [7.424, 3.088, 0.405], [7.03, 1.72, 4.467]], "Si": [[0.297, 5.664, 5.024], [2.283, 7.855, 3.138], [1.461, 3.077, 6.445], [4.933, 6.174, 8.031], [4.063, 4.999, 0.836], [5.156, 3.03, 5.625], [3.755, 7.189, 4.695], [2.356, 0.421, 5.933], [1.525, 7.62, 5.354], [3.477, 0.482, 3.85], [1.928, 5.673, 7.387], [6.055, 6.144, 5.947]]}}, "structure_relaxed_by_dft": {"cubic_cell_side_angstrom": 10.023, "positions_angstrom": {"C": [[9.706, 7.88, 0.144], [8.388, 4.062, 3.007], [1.713, 4.747, 5.739], [9.19, 0.919, 8.49], [9.198, 5.912, 1.47], [2.176, 9.613, 2.842], [6.687, 2.691, 4.436], [2.966, 4.316, 2.189], [1.273, 7.055, 1.789], [5.791, 8.764, 0.403], [4.182, 2.233, 7.303], [8.993, 5.586, 7.375], [0.426, 5.98, 2.094], [3.386, 1.805, 2.428], [0.657, 4.988, 3.209], [1.762, 8.639, 7.891], [6.929, 5.071, 1.621], [6.642, 7.954, 9.51], [9.248, 0.659, 7.121], [3.834, 1.07, 9.889], [7.059, 3.463, 5.756], [8.255, 5.031, 1.977], [6.215, 4.031, 2.272], [9.755, 9.413, 6.53], [6.461, 6.189, 0.979], [9.726, 3.8, 3.35], [1.195, 8.983, 6.608], [0.761, 1.509, 3.975], [7.94, 2.651, 6.645], [6.527, 9.98, 0.64], [7.251, 8.657, 8.366], [1.354, 1.733, 5.257], [6.388, 1.211, 0.187], [6.331, 9.37, 3.586], [3.774, 3.189, 2.145], [8.803, 5.374, 6.06], [7.378, 6.992, 0.313], [6.378, 7.942, 5.428], [8.265, 7.777, 3.63], [2.56, 7.429, 7.892], [2.092, 9.549, 9.026], [4.912, 8.088, 1.147], [8.537, 1.468, 6.236], [0.811, 0.112, 3.375], [2.645, 4.497, 4.611], [5.497, 3.863, 8.668], [4.285, 4.745, 8.95], [0.931, 7.993, 0.733], [5.164, 9.766, 4.406], [0.57, 2.773, 0.684], [3.296, 0.907, 1.171], [8.502, 1.669, 1.47], [7.709, 2.046, 0.251], [6.992, 8.328, 4.103], [5.024, 3.63, 1.53], [4.782, 5.702, 4.836], [4.96, 8.546, 5.313], [5.046, 6.622, 1.249], [9.732, 2.125, 1.739], [2.397, 9.893, 1.39], [3.144, 4.417, 8.058], [3.088, 3.218, 7.39], [4.135, 4.321, 4.763], [1.82, 9.132, 0.358], [3.86, 7.604, 8.232], [8.418, 1.985, 8.934], [5.127, 1.631, 9.601], [8.048, 2.939, 8.006], [3.066, 0.531, 8.789], [0.1, 2.405, 3.173], [5.277, 2.396, 8.347], [8.767, 6.915, 0.554], [7.083, 3.437, 3.211], [2.11, 4.59, 3.334], [3.598, 0.811, 7.373], [7.445, 4.97, 5.599], [0.226, 5.818, 8.108]], "H": [[9.026, 7.845, 4.414], [4.602, 8.817, 6.301], [6.219, 3.995, 9.466], [1.348, 3.391, 1.127], [9.427, 8.596, 9.414], [10.002, 3.41, 0.02], [8.16, 6.717, 3.401], [8.52, 1.168, 5.198], [0.21, 5.23, 9.038], [7.925, 1.296, 2.307], [5.499, 0.569, 5.067], [6.953, 8.527, 6.147], [8.641, 8.288, 2.742], [6.482, 9.205, 7.814], [2.32, 1.935, 2.659], [1.069, 2.033, 0.047], [5.404, 5.813, 3.92], [9.658, 0.272, 9.221], [5.912, 7.227, 8.997], [7.965, 9.399, 8.678], [0.089, 0.041, 2.56], [4.919, 6.461, 2.333], [4.222, 8.592, 8.498], [4.459, 0.143, 7.232], [7.531, 9.732, 1.005], [7.395, 5.149, 4.515], [6.2, 2.039, 7.896], [6.65, 9.934, 2.726], [0.21, 6.849, 8.474], [9.449, 9.438, 5.485], [5.329, 2.872, 0.755], [0.474, 9.432, 4.135], [7.736, 7.925, 7.724], [4.443, 3.978, 3.779], [4.362, 8.583, 1.932], [5.987, 4.247, 7.763], [8.104, 5.58, 8.017], [7.645, 3.851, 8.388], [0.418, 3.095, 7.515], [9.216, 8.566, 6.963], [7.453, 3.099, 0.407], [7.058, 1.672, 4.472]], "Si": [[0.296, 5.634, 5.014], [2.268, 7.798, 3.121], [1.45, 3.073, 6.461], [4.953, 6.237, 8.059], [4.038, 5.078, 0.823], [5.161, 2.988, 5.61], [3.741, 7.226, 4.705], [2.419, 0.416, 5.906], [1.532, 7.598, 5.333], [3.532, 0.467, 3.833], [1.93, 5.685, 7.361], [6.117, 6.175, 6.026]]}}, "run_times": ["melt and quenches on learned NEPs in LAMMPS, and an anneal on PET-MAD-S 1.6, 6 runs (130 to 132 atoms): 8,474 to 9,779 s each on 4 vCPUs (AMD EPYC).", "r²SCAN+rVV10 relaxation in VASP, 6 runs (130 to 132 atoms): 401 to 1,259 s each on 16 vCPUs (AMD EPYC, Intel Xeon).", "r²SCAN response to a field in VASP (131 atoms): 1,426 s on 16 vCPUs (AMD EPYC).", "r²SCAN+rVV10 force constants in VASP (131 atoms): 632 s on 16 vCPUs (AMD EPYC).", "r²SCAN+rVV10 elastic constants in VASP, 6 runs (130 to 132 atoms): 602 to 1,091 s each on 16 vCPUs (AMD EPYC, Intel Xeon).", "HSE06 levels in VASP, 4 runs (130 to 132 atoms): 76 to 136 s each on 16 vCPUs (AMD EPYC, Intel Xeon).", "r²SCAN optical spectrum in VASP, 4 runs (130 to 132 atoms): 364 to 419 s each on 16 vCPUs (AMD EPYC).", "r²SCAN response to a field in VASP, with no result, 3 runs: 76 to 4,719 s each on 16 vCPUs (AMD EPYC)."]}